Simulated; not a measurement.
{"formula": "MgHPO3·6H2O", "space_group": "R3", "property": "orbital make-up of the electronic states", "method": {"name": "r²SCAN+rVV10, with Löwdin's projections of the states", "program": "our DFT code", "known_error": "In our tests on 61 crystals, our DFT code and VASP agreed within 0.05 eV on a centre and 1 point on a share nine times in ten, but another choice of orbitals often changes a share by 10 to 60% of itself, and typically moves a centre by 0.1 eV, or by 0.3 for an early metal's d and 0.7 for a metal's p."}, "notes": ["Our DFT code projects the states on free atoms' orbitals, made orthogonal by Löwdin's method, and our own script averages over energy, so counts and shares are approximate.", "A shell's centre is the mean energy of the middle 80% of its filled states, over all its element's atoms, and its marks are the means around their 10% and 90% points. Its count includes its share of the bonds, so a formally empty shell has one too.", "What a shell has below the lowest energy that is counted, as in the 2s bands of N, O and F, is left out, so its count can be short.", "Energies are from the valence-band top, and states are counted down to −12 eV. A shell may have gaps between its marks, so its centre is a mean and needn't be a level. Weight in a distant band can pull a mark far out, and the centre too.", "The shares of the highest filled and the lowest empty state are means over any states that are degenerate with them. Those within 0.3 eV can differ, since a flatter band nearby can outweigh that state.", "The remaining notes are on the crystal's structure and ground state.", "In a crystal of molecules, the gap in r²SCAN+rVV10 was typically 35 to 45% narrower than by G₀W₀ in our tests."], "caution": "Some of these results are doubtful; see the notes after them.", "structure": {"cell": {"a": 8.762, "c": 8.992}, "sites": [["Mg", "3a", 0, 0, 0.0027], ["H", "3a", 0, 0, 0.3623], ["H", "9b", 0.0317, 0.4618, 0.8362], ["H", "9b", 0.0786, 0.7312, 0.5519], ["H", "9b", 0.1462, 0.3678, 0.8304], ["H", "9b", 0.1731, 0.695, 0.4209], ["P", "3a", 0, 0, 0.5182], ["O", "9b", -0.0032, 0.1957, 0.1256], ["O", "9b", 0.1423, 0.6672, 0.5277], ["O", "9b", 0.1868, 0.1325, 0.5708]], "relaxed_in": "r²SCAN+rVV10", "starting_structure": "a measured one from the Crystallography Open Database"}, "values": {"filled_shells": {"H 1s": {"electrons_per_atom": 0.4, "centre_eV": -6.06, "lower_mark_eV": -7.5, "upper_mark_eV": -2.0}, "P 3p": {"electrons_per_atom": 1.5, "centre_eV": -4.61, "lower_mark_eV": -7.1, "upper_mark_eV": -2.6}, "O 2p": {"electrons_per_atom": 5.1, "centre_eV": -2.99, "lower_mark_eV": -6.9, "upper_mark_eV": -0.6}}, "shares_within_0.3_eV_of_the_valence_band_top_percent": {"O 2p": 98, "H 1s": 1, "the rest": 1}, "shares_within_0.3_eV_of_the_conduction_band_bottom_percent": {"H 1s": 45, "O 2p": 4, "P 3p": 4, "the rest": 46}, "shares_of_the_highest_filled_state_percent": {"O 2p": 99, "H 1s": 1, "the rest": 1}, "shares_of_the_lowest_empty_state_percent": {"H 1s": 45, "P 3p": 4, "O 2p": 3, "the rest": 48}}, "ground_state": {"method": "r²SCAN+rVV10", "program": "our DFT code", "energy_above_hull_meV_per_atom": 7, "magnetic_order": "none"}, "notes_on_the_results": {"notes": ["The rest of the states lies in shells that aren't named, such as most elements' outer s, or in no orbital, as between the atoms. At the conduction-band bottom it is so large that the named shells are a poor description. Most metals' empty p shells aren't projected on, so their neighbours' counts and shares take in part of that weight."]}, "run_times": {"this_property": ["Our DFT code, r²SCAN+rVV10 single point with density of states (24 atoms, 5×5×5 k-mesh, 10×10×10 k-mesh for the density of states): 27 s on 16 vCPUs (AMD EPYC)."]}}